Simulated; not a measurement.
{"formula": "Ca7HfN6", "space_group": "Ibam", "property": "electric field gradients and quadrupole couplings", "method": {"name": "r²SCAN", "program": "dft", "known_error": "In our tests on 74 crystals, 83 quadrupole couplings of various elements lay typically 10% from the measured ones, and within 25% four times in five, though small ones can be far off."}, "notes": ["The gradients are for atoms at rest. Vzz is the tensor's principal value of largest size. A coupling is the size of eQVzz/h, for the isotope's tabulated quadrupole moment Q (Stone, IAEA, INDC(NDS)-0833, 2021). A site's number counts its element's sites in the structure's order.", "Spin–orbit coupling is left out, which can move the gradients at and beside Hf. In our tests it moved some heavy elements' by next to nothing, and Bi's in Bi₂Se₃ by over half.", "The remaining notes are on the crystal's structure and ground state.", "The gap in r²SCAN is typically 20 to 30% too narrow, by our tests."], "caution": "Some of these results are doubtful; see the notes after them.", "structure": {"cell": {"a": 6.349, "b": 11.692, "c": 12.944}, "sites": [["Ca", "4a", 0, 0, 0.25], ["Ca", "8j", 0.2185, 0.0428, 0], ["Ca", "16k", 0.1148, 0.2727, 0.1219], ["Hf", "4b", 0.5, 0, 0.25], ["N", "8j", 0.1196, 0.8429, 0], ["N", "16k", 0.1979, 0.3923, 0.3283]], "relaxed_in": "r²SCAN", "starting_structure": "a calculated one from the Materials Project"}, "values": {"sites": {"Ca1": {"Vzz_1e21_V_per_m2": -6.12, "asymmetry": 0.39, "isotope": "43Ca", "quadrupole_coupling_size_MHz": 6.04, "highest_NQR_line_MHz": 1.27}, "Ca2": {"Vzz_1e21_V_per_m2": 5.39, "asymmetry": 0.68, "isotope": "43Ca", "quadrupole_coupling_size_MHz": 5.32, "highest_NQR_line_MHz": 1.08}, "Ca3": {"Vzz_1e21_V_per_m2": -4.45, "asymmetry": 0.28, "isotope": "43Ca", "quadrupole_coupling_size_MHz": 4.39, "highest_NQR_line_MHz": 0.934}, "Hf": {"Vzz_1e21_V_per_m2": 25.1, "asymmetry": 0.06, "isotope": "177Hf", "quadrupole_coupling_size_MHz": 2042, "highest_NQR_line_MHz": 437}, "N1": {"Vzz_1e21_V_per_m2": 0.83, "asymmetry": 0.99, "isotope": "14N", "quadrupole_coupling_size_MHz": 0.408, "highest_NQR_line_MHz": 0.407}, "N2": {"Vzz_1e21_V_per_m2": -3.56, "asymmetry": 0.9, "Vzz_axis": "towards a neighbouring Hf", "isotope": "14N", "quadrupole_coupling_size_MHz": 1.76, "highest_NQR_line_MHz": 1.72}}}, "ground_state": {"method": "r²SCAN", "program": "dft", "energy_above_hull_meV_per_atom": 53, "magnetic_order": "none"}, "notes_on_the_results": {"notes": ["By Löwdin's projections, N1's p orbital along the axis of Vzz holds 1.43 electrons, and the two across it 1.45 each on average; N2's p orbital along the axis of Vzz holds 1.49 electrons, and the two across it 1.42 each on average. These counts move charge from anions to cations, so they compare only between sites with like neighbours, and to about 0.03 electron. In our tests an imbalance of under 0.2 electron followed the gradient poorly.", "Where the asymmetry is near 1, Vzz's sign and axis say little."]}, "run_times": {"this_property": ["r²SCAN single point with electric field gradients (28 atoms, 96 k-points): 14 s on 16 vCPUs (AMD EPYC).", "r²SCAN single point (28 atoms, 96 k-points): 16 s on 16 vCPUs (AMD EPYC).", "Together these used 8.0 vCPU-minutes."]}}